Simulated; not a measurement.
{"material": "amorphous SiO₂/largely crystalline HfO₂ with an oxide layer of 75% Dy and 25% Sm", "family": "dipole layers between amorphous silica and largely crystalline hafnia", "design": {"dopant": "Dy", "codopant": "Sm", "share": 25}, "added_cations_1e14_per_cm2": {"Dy": 5.44, "Sm": 1.81}, "method": "Learned potentials made this structure. NEP89 quenched the two films, and PET-MAD relaxed them, and then, with every mass set to 25 u, melted the middle of the stack at 5000 K, held it at 3200 K for 4.5 ps, cooled it to 1400 K in 9 ps and then to 100 K, and relaxed it. r²SCAN in our DFT code at 500 eV (PAW, Γ point, dipole correction) then relaxed it for up to 12 steps, towards 0.12 eV/Å. Atoms tagged 0 stayed where the potentials put them, and those tagged 2 moved as one body. The undoped stacks' and crystalline oxides' values were calculated beforehand in our DFT code, with the same PAW files. A threshold shift is the vacuum step of a blank, which is the same stack with a layer of HfO₂, less this stack's. The learned potential is poor for open 4f shells, so it melted Y in place of Dy, and only the DFT relaxation tells the two apart. There Dy is trivalent, with its 4f electrons held in the core, so their levels are left out of the gap. The learned potential is poor for open 4f shells, so it melted Y in place of Sm, and only the DFT relaxation tells the two apart. There Sm is trivalent, with its 4f electrons held in the core, so their levels are left out of the gap.", "check_against_measurements": "This method missed its check: for six elements, differences between mean shifts were 0.32 V off, where 0.25 was allowed and predicting no change gives 0.44. That supports a large change's direction, and not its size. The other quantities are unchecked. Measured with Dy alone, in other stacks: about −0.25 V from a 1 nm cap, of which an unknown share reached the interface (Van Elshocht et al., Journal of Vacuum Science and Technology B 27, 209, 2009). No measured shift was compared for Sm.", "limits": "There is no silicon channel, gate metal or fixed charge, and the layer was put at the interface by hand. The potentials have no explicit long-range electrostatics. PET-MAD's energies favour large dipoles more than r²SCAN's do, so it probably exaggerates differences between layers. The slab's free faces can set its gap. The melt's height is fixed by an assumed volume for each oxide, which the added thickness mostly repeats.", "note": "This is one small glass. Its step scatters from glass to glass by 0.6 to 1.2 V, depending on the layer, so only the mean of many is a prediction. A state's shares are as our DFT code divides it among the atoms, and another division would give other shares.", "caution": "Some of these results are doubtful; see the notes after them.", "zero_of_the_shifts": "The blank only adds HfO₂ to HfO₂, which should shift nothing, yet its vacuum step lies 0.26 ± 0.05 V from that of the stack with no layer, for an unknown cause. So the zero of these shifts is unsure by about that much, and those from the blank were mostly more negative than the measured ones.", "threshold_shift_of_all_cells_V": {"mean": -0.396, "standard_error": 0.062, "cells": 128, "mean_from_the_stack_with_no_layer": -0.131}, "r2SCAN": {"vacuum_step_hafnia_less_silica_eV": -1.27, "slab_gap_eV": 4.124, "highest_filled_state_shares": {"Si": 0.04, "O": 0.94, "Hf": 0.0, "Dy": 0.0, "Sm": 0.02}, "lowest_empty_state_shares": {"Si": 0.02, "O": 0.5, "Hf": 0.43, "Dy": 0.05, "Sm": 0.0}, "threshold_shift_V": -0.239, "largest_force_left_eV_per_angstrom": 0.268, "dopants": {"Dy": {"effective_coordination_number": 4.78, "oxygen_bond_angstrom": 2.236, "share_of_its_oxygens_on_Si": 0.36, "share_of_its_oxygens_on_Hf": 0.72}, "Sm": {"effective_coordination_number": 4.58, "oxygen_bond_angstrom": 2.269, "share_of_its_oxygens_on_Si": 0.75, "share_of_its_oxygens_on_Hf": 0.25}}, "Si_O_Si_bridges": 38, "oxygens_on_one_Si": 19, "O_O_bonds": 0}, "structure_from_the_learned_potentials": {"cell_angstrom": [10.5, 10.5, 29.0], "elements": "Si O O O O O O Si O Si O O Si O Si Si O O O O O O O Si O Si Si Si O Si O O Si O Si O O O Si Si O O O O O O Si Si O O O O O O Si Si O O O O O Si Si O O O O Si O Si O Si O Hf Hf O Hf Hf Hf O O Hf Hf O O Hf Hf O Hf O O O O O O O Hf O Hf Hf O O O Hf O O O O O O Hf O O Hf O O O Hf O O O Hf O O O Hf O Hf O O O O O O O Hf Hf O Hf Hf O O O O Dy O O Dy O O Sm Dy O O Sm O Dy O Dy O Dy O O O", "tags": "00010101010100010110011010101001110000010110100111100011001011001011111012222121222122121121212221111221221122111111122222211221112121211221211111111111111111111111", "positions_angstrom": [[4.192, 7.309, 6.178], [10.113, 2.678, 6.854], [5.676, 0.878, 5.056], [3.132, 4.238, 10.254], [7.445, 2.252, 6.562], [4.837, 10.396, 11.874], [2.158, 2.069, 6.332], [5.942, 9.604, 10.98], [2.629, 6.923, 5.95], [3.578, 4.048, 13.31], [1.363, 6.406, 8.279], [0.581, 4.786, 10.38], [7.486, 5.762, 8.512], [6.693, 7.176, 8.399], [5.198, 10.013, 5.875], [8.27, 0.361, 9.732], [8.448, 8.192, 6.312], [7.729, 5.505, 10.079], [9.184, 6.744, 13.664], [10.499, 6.681, 5.911], [5.989, 3.708, 5.188], [4.306, 2.787, 12.7], [2.388, 6.746, 10.643], [3.377, 1.341, 7.128], [0.785, 7.151, 15.502], [1.363, 6.176, 6.651], [9.16, 1.072, 12.668], [5.959, 2.256, 5.938], [6.963, 8.604, 11.722], [1.162, 3.162, 7.014], [6.44, 9.789, 6.896], [10.253, 4.339, 14.752], [0.925, 6.246, 9.817], [9.202, 0.514, 11.096], [8.837, 1.728, 7.159], [5.156, 6.067, 5.819], [8.263, 9.516, 8.714], [6.666, 4.734, 7.558], [5.213, 7.354, 9.016], [0.607, 3.132, 14.081], [4.788, 8.552, 5.272], [3.845, 5.421, 12.4], [4.884, 6.128, 10.008], [4.737, 2.256, 7.038], [6.729, 0.341, 10.24], [1.644, 3.34, 8.57], [6.424, 5.077, 5.964], [10.034, 10.177, 15.217], [7.66, 1.409, 13.117], [1.19, 2.314, 15.378], [1.83, 9.454, 10.797], [8.926, 6.031, 7.829], [8.643, 1.626, 8.766], [3.774, 10.405, 6.544], [5.356, 6.084, 14.43], [1.504, 8.09, 11.458], [4.245, 7.67, 7.776], [7.83, 5.786, 5.464], [5.083, 8.719, 9.901], [1.404, 4.589, 6.328], [2.151, 1.283, 18.109], [9.69, 7.268, 15.082], [8.938, 6.659, 6.318], [8.978, 0.225, 6.546], [9.913, 10.423, 13.625], [2.813, 1.052, 8.626], [0.134, 7.371, 10.735], [1.654, 3.528, 10.132], [1.593, 2.262, 11.047], [3.634, 5.608, 10.842], [1.787, 7.963, 13.013], [8.029, 9.513, 7.104], [6.227, 0.387, 15.554], [9.485, 1.406, 23.517], [4.237, 9.24, 22.416], [0.738, 7.8, 23.941], [5.986, 1.404, 23.518], [2.683, 4.997, 19.502], [9.485, 6.656, 23.516], [4.046, 6.482, 19.603], [2.487, 8.123, 22.124], [7.735, 9.242, 22.42], [2.486, 6.652, 23.513], [4.194, 4.855, 14.668], [0.733, 5.36, 23.883], [0.736, 3.989, 22.415], [6.289, 5.937, 19.798], [7.731, 5.362, 23.89], [2.672, 0.195, 19.842], [0.716, 10.17, 20.319], [7.737, 2.554, 23.943], [2.294, 9.059, 18.667], [5.986, 2.875, 22.128], [9.92, 8.919, 18.361], [7.737, 7.804, 23.944], [4.235, 7.801, 23.942], [7.734, 3.992, 22.418], [0.956, 4.205, 20.25], [6.039, 10.258, 19.656], [7.329, 1.28, 16.765], [7.551, 10.196, 18.03], [2.486, 2.872, 22.123], [4.234, 2.551, 23.942], [4.093, 8.102, 18.39], [7.731, 0.113, 23.892], [9.474, 0.153, 21.932], [4.823, 9.93, 17.936], [4.212, 3.95, 20.33], [0.738, 2.551, 23.941], [2.481, 0.148, 21.931], [1.034, 8.196, 17.453], [6.07, 7.722, 18.714], [0.116, 3.837, 17.547], [5.165, 3.932, 16.585], [6.573, 5.726, 13.392], [9.622, 1.672, 18.738], [3.232, 4.384, 17.551], [0.736, 9.239, 22.415], [9.485, 8.127, 22.128], [5.981, 0.152, 21.932], [0.733, 0.11, 23.885], [4.236, 3.99, 22.415], [2.482, 5.398, 21.93], [5.905, 4.585, 18.427], [7.225, 1.382, 19.905], [5.986, 6.653, 23.517], [5.98, 5.401, 21.93], [5.836, 2.802, 19.687], [4.474, 1.276, 19.965], [7.736, 9.258, 20.349], [4.236, 0.11, 23.888], [0.989, 9.822, 15.899], [5.987, 8.126, 22.128], [4.214, 9.254, 20.295], [9.474, 5.402, 21.931], [0.438, 1.911, 17.267], [9.295, 10.484, 19.741], [9.486, 2.877, 22.128], [2.486, 1.403, 23.515], [2.938, 8.456, 14.632], [4.236, 5.359, 23.886], [8.186, 6.325, 19.186], [7.475, 4.08, 20.325], [1.321, 6.325, 18.208], [8.099, 4.846, 14.954], [5.627, 2.131, 17.731], [9.376, 0.907, 16.09], [7.893, 6.746, 11.83], [4.45, 2.478, 15.412], [1.969, 3.918, 13.542], [3.008, 0.699, 10.643], [9.487, 4.56, 19.458], [10.166, 2.365, 13.004], [3.634, 10.23, 14.624], [5.493, 1.172, 13.624], [3.104, 7.842, 16.574], [8.008, 7.988, 17.753], [8.92, 6.43, 16.267], [1.425, 5.029, 16.338], [6.065, 5.791, 15.884], [3.878, 0.804, 16.546], [4.607, 7.478, 14.203], [7.185, 3.249, 16.021], [9.167, 8.787, 15.49]]}, "structure_after_r2SCAN": {"cell_angstrom": [10.5, 10.5, 29.0], "elements": "Si O O O O O O Si O Si O O Si O Si Si O O O O O O O Si O Si Si Si O Si O O Si O Si O O O Si Si O O O O O O Si Si O O O O O O Si Si O O O O O Si Si O O O O Si O Si O Si O Hf Hf O Hf Hf Hf O O Hf Hf O O Hf Hf O Hf O O O O O O O Hf O Hf Hf O O O Hf O O O O O O Hf O O Hf O O O Hf O O O Hf O O O Hf O Hf O O O O O O O Hf Hf O Hf Hf O O O O Dy O O Dy O O Sm Dy O O Sm O Dy O Dy O Dy O O O", "tags": "00010101010100010110011010101001110000010110100111100011001011001011111012222121222122121121212221111221221122111111122222211221112121211221211111111111111111111111", "positions_angstrom": [[4.192, 7.309, 6.178], [10.113, 2.678, 6.854], [5.676, 0.878, 5.056], [3.198, 4.558, 9.867], [7.445, 2.252, 6.562], [4.903, 10.216, 11.917], [2.158, 2.069, 6.332], [5.989, 9.529, 10.939], [2.629, 6.923, 5.95], [3.504, 3.701, 13.175], [1.363, 6.406, 8.279], [0.666, 4.926, 10.402], [7.486, 5.762, 8.512], [6.693, 7.176, 8.399], [5.198, 10.013, 5.875], [8.267, 0.335, 9.704], [8.448, 8.192, 6.312], [7.707, 5.388, 10.045], [9.132, 6.067, 13.421], [10.499, 6.681, 5.911], [5.989, 3.708, 5.188], [4.26, 2.48, 12.507], [2.455, 6.908, 10.64], [3.377, 1.341, 7.128], [0.592, 6.372, 15.401], [1.363, 6.176, 6.651], [9.281, 0.694, 12.6], [5.959, 2.256, 5.938], [6.991, 8.495, 11.644], [1.162, 3.162, 7.014], [6.44, 9.789, 6.896], [10.13, 3.593, 14.606], [0.986, 6.379, 9.821], [9.237, 0.294, 11.012], [8.837, 1.728, 7.159], [5.156, 6.067, 5.819], [8.263, 9.516, 8.714], [6.666, 4.734, 7.558], [5.213, 7.354, 9.016], [0.691, 2.524, 14.029], [4.788, 8.552, 5.272], [3.573, 5.127, 12.32], [5.001, 6.302, 10.255], [4.737, 2.256, 7.038], [6.75, 0.346, 10.29], [1.644, 3.34, 8.57], [6.424, 5.077, 5.964], [9.915, 9.453, 15.009], [7.951, 1.432, 13.146], [1.203, 1.719, 15.36], [1.855, 9.624, 11.109], [8.926, 6.031, 7.829], [8.643, 1.626, 8.766], [3.774, 10.405, 6.544], [5.294, 5.678, 14.442], [1.474, 8.18, 11.505], [4.245, 7.67, 7.776], [7.83, 5.786, 5.464], [5.124, 8.794, 9.776], [1.404, 4.589, 6.328], [1.981, 0.59, 17.95], [9.545, 6.537, 14.887], [8.938, 6.659, 6.318], [8.978, 0.225, 6.546], [9.727, 9.822, 13.441], [2.813, 1.052, 8.626], [0.189, 7.545, 10.628], [1.779, 3.743, 10.066], [1.876, 2.627, 11.141], [3.636, 5.702, 10.844], [1.616, 7.742, 13.018], [8.029, 9.513, 7.104], [6.331, -0.176, 15.415], [9.275, 0.563, 23.306], [4.027, 8.396, 22.206], [0.529, 6.957, 23.73], [5.776, 0.561, 23.307], [2.487, 4.245, 19.354], [9.275, 5.812, 23.305], [3.863, 5.723, 19.463], [2.277, 7.28, 21.913], [7.525, 8.399, 22.209], [2.277, 5.809, 23.302], [4.239, 4.37, 14.531], [0.523, 4.517, 23.672], [0.526, 3.146, 22.204], [6.094, 5.253, 19.661], [7.521, 4.519, 23.679], [2.457, -0.54, 19.636], [0.462, 9.703, 19.977], [7.527, 1.711, 23.733], [2.039, 8.263, 18.59], [5.777, 2.032, 21.917], [9.659, 8.15, 18.158], [7.528, 6.96, 23.733], [4.026, 6.958, 23.731], [7.525, 3.149, 22.207], [0.756, 3.382, 20.064], [5.825, 9.448, 19.45], [7.337, 0.661, 16.747], [7.339, 9.431, 17.836], [2.276, 2.029, 21.912], [4.024, 1.708, 23.731], [3.866, 7.357, 18.245], [7.521, -0.73, 23.681], [9.264, -0.69, 21.722], [4.569, 9.188, 17.738], [3.986, 3.132, 20.129], [0.529, 1.708, 23.73], [2.272, -0.695, 21.72], [0.806, 7.415, 17.333], [5.858, 7.045, 18.596], [-0.046, 3.144, 17.405], [5.098, 3.402, 16.438], [6.449, 5.334, 13.336], [9.192, 0.955, 18.33], [3.102, 3.704, 17.392], [0.527, 8.396, 22.205], [9.275, 7.284, 21.918], [5.772, -0.691, 21.721], [0.523, -0.733, 23.674], [4.026, 3.147, 22.204], [2.273, 4.555, 21.72], [5.715, 3.902, 18.319], [7.037, 0.577, 19.726], [5.776, 5.809, 23.306], [5.77, 4.558, 21.719], [5.663, 2.046, 19.524], [4.308, 0.5, 19.723], [7.546, 8.47, 20.154], [4.027, -0.734, 23.677], [0.869, 9.034, 15.668], [5.777, 7.282, 21.918], [4.007, 8.479, 20.111], [9.264, 4.559, 21.72], [0.28, 1.235, 17.127], [9.001, 9.775, 19.489], [9.276, 2.033, 21.918], [2.276, 0.56, 23.304], [2.786, 8.011, 14.642], [4.026, 4.516, 23.676], [7.975, 5.62, 18.981], [7.317, 3.299, 20.123], [1.101, 5.565, 18.116], [8.022, 4.077, 14.591], [5.552, 1.484, 17.558], [9.33, 0.202, 15.89], [7.648, 6.505, 11.844], [4.378, 1.967, 15.264], [1.989, 3.514, 13.758], [3.155, 0.848, 10.744], [9.304, 3.886, 19.268], [10.606, 1.639, 12.843], [3.521, 9.733, 14.689], [5.692, 0.957, 13.623], [2.857, 7.082, 16.477], [7.739, 7.207, 17.481], [8.69, 5.682, 15.986], [1.315, 4.328, 16.195], [5.96, 5.343, 15.899], [3.788, 0.328, 16.508], [4.505, 7.038, 14.203], [7.038, 2.654, 15.831], [9.028, 8.074, 15.246]]}, "notes_on_the_results": {"known_limit": "Where our DFT code holds a lanthanide's 4f shell in the core, it uses pslibrary's PAW files with an added f projector. That projector was set by agreement with VASP, so a repeat in VASP isn't wholly independent. "}, "run_times": ["melt and quench of 2 cells with the learned potential PET-MAD, 64 runs (164 atoms): 2,102 to 5,793 s each on 4 vCPUs (AMD EPYC, Intel Xeon).", "r²SCAN relaxation in our DFT code, 128 runs (164 atoms): 162 to 1,256 s each on 16 vCPUs (AMD EPYC, Intel Xeon).", "HSE06 single point in our DFT code, 4 runs (164 atoms): 432 to 1,277 s each on 16 vCPUs (AMD EPYC, Intel Xeon)."]}